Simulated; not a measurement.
{"formula": "ScRuB4", "space_group": "Cmmm", "property": "plasma frequency and Fermi velocity", "method": {"name": "r²SCAN", "program": "The DFT code and BoltzTraP2 26.3.1", "known_error": "In our tests on 28 metals, its plasma frequencies missed the measured ones by 13% in the median and were mostly too high, most of all in the magnets Fe and FeSn, at 1.7 and 2.6 times the measured."}, "notes": ["BoltzTraP2 interpolated the bands from 300 irreducible k-points. The sums over the Fermi surface are at 300 K, without spin–orbit coupling. The plasma frequency is Drude's, unscreened. All electrons are taken to have one mean free path λ, which isn't calculated. Correlations that make electrons heavier are left out."], "values": {"plasma_frequency_eV": 3.61, "rms_fermi_velocity_1e5_m_per_s": 4.93, "resistivity_times_mean_free_path_1e-16_ohm_m2": 20.6, "lowest_plasma_frequency_eV": 2.99, "highest_plasma_frequency_eV": 4.44, "resistivity_times_mean_free_path_along_best_axis_1e-16_ohm_m2": 13.8, "resistivity_times_mean_free_path_along_worst_axis_1e-16_ohm_m2": 29.7}, "structure": {"cell": {"a": 7.198, "b": 9.144, "c": 3.433}, "sites": [["Sc", "4i", 0, 0.2001, 0], ["Ru", "4g", 0.3137, 0, 0], ["B", "4h", 0.1203, 0, 0.5], ["B", "4j", 0, 0.4062, 0.5], ["B", "8q", 0.2223, 0.3399, 0.5]], "relaxed_in": "r²SCAN", "starting_structure": "a calculated one, made by putting other elements into a structure from the Materials Project or the Crystallography Open Database and relaxing it with the learned potential PET-OMat"}, "ground_state": {"method": "r²SCAN", "program": "dft", "energy_above_hull_meV_per_atom": 31, "magnetic_order": "none"}, "notes_on_the_results": {"notes": ["The plasma frequency is 4.44 eV along a, 3.21 along c and 2.99 along b, with a root mean square of 3.61. On their own k-mesh, these sums have 0.19 states per eV and atom at the Fermi level.", "The resistivity times λ is 13.8 × 10⁻¹⁶ Ω m² along a, 25.2 along c and 29.7 along b, with a harmonic mean of 20.6.", "The remaining notes are on the crystal's structure and ground state.", "Another structure of this formula, one built by analogy with a form of LuRuB₄, in space group Pbam, lies 5 meV per atom below the crystal."]}, "run_times": {"this_property": ["r²SCAN single point with band energies, 3 runs (12 atoms, 384 k-points): from 6 s (bands at 120 k-points) to 9 s (bands at 320 k-points) on 16 vCPUs (AMD EPYC), summing to 24 s.", "BoltzTraP2, band interpolation and Boltzmann transport, 2 runs (12 atoms, 4 bands): 4 s (120 irreducible k-points) and 5 s (300 irreducible k-points) on 4 vCPUs (Intel Xeon).", "Together these used 7.0 vCPU-minutes."]}}